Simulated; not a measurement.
{"formula": "K3BiAs6Se12", "space_group": "P-3", "property": "dielectric response", "method": {"name": "r²SCAN perturbation theory for the field, and r²SCAN+rVV10 finite displacements for the vibrations, at 0 K", "program": "dft", "known_error": "In our tests of r²SCAN on salts of Pb or Bi, without spin–orbit coupling, the static permittivity was typically 17% from the measured one and up to 68% (12 crystals), and no electronic permittivity under 10 was compared with a measurement."}, "notes": ["The indices and the reflectance, at normal incidence, hold well below the gap and above the vibrations, and the polarisability is by Clausius and Mossotti's relation. A single permittivity is a mean over directions, and the single index and the reflectance follow from the mean electronic permittivity. The principal indices are listed lowest first, and the birefringence is their spread.", "Tensors have x along a and y in the plane of a and b, and a Born tensor is that of the atom at its site's listed position, with a row for each direction of the field. An element's sites are numbered in the structure's order.", "The listed frequencies are harmonic, at Γ and transverse, with each degenerate set given once. Stability away from Γ wasn't calculated.", "The remaining notes are on the crystal's structure and ground state.", "Without spin–orbit coupling, the gap in r²SCAN+rVV10 of a compound of Pb, Bi or Po can be far wider than the real one, as it is in PbTe and Bi₂Te₃.", "With spin–orbit coupling a gap in r²SCAN+rVV10 is usually too narrow, so it needn't be nearer the real one than the gap without."], "caution": "The crystal's structure or ground state is in some doubt; see the notes after the results.", "values": {"static_permittivity": 13.6, "electronic_permittivity": 7.52, "ionic_permittivity": 6.04, "refractive_index": 2.74, "principal_refractive_indices": [2.309, 2.936, 2.936], "birefringence": 0.628, "reflectance_below_the_gap": 0.217, "electronic_polarisability_Å3_per_formula_unit": 103, "static_permittivity_tensor": [[16.1, 0, 0], [0, 16.1, 0], [0, 0, 8.56]], "electronic_permittivity_tensor": [[8.62, 0, 0], [0, 8.62, 0], [0, 0, 5.33]], "born_charges_e": [{"site": "K1", "mean": 1.33, "tensor": [[1.17, 0.19, 0], [-0.19, 1.17, 0], [0, 0, 1.65]]}, {"site": "K2", "mean": 1.45, "tensor": [[1.38, 0, 0], [0, 1.38, 0], [0, 0, 1.58]]}, {"site": "Bi", "mean": 4.88, "tensor": [[5.98, 1.81, 0], [-1.81, 5.98, 0], [0, 0, 2.69]]}, {"site": "As", "mean": 1.87, "tensor": [[2.59, -0.62, -0.36], [0.02, 2.65, 1.12], [0.02, 0.93, 0.36]]}, {"site": "Se1", "mean": -1.81, "tensor": [[-1.53, 0.3, 0.17], [0.81, -2.85, -0.54], [0.18, -0.65, -1.04]]}, {"site": "Se2", "mean": -1.58, "tensor": [[-1.72, 0.62, 0.92], [0.13, -2.45, -0.09], [0.33, -0.08, -0.57]]}], "infrared_active_frequencies_cm-1": [42, 44, 50, 54, 64, 80, 81, 92, 95, 106, 110, 126, 126, 133, 134, 172, 182, 200, 252, 260, 270, 286], "permittivity_that_each_adds": [0.1, 0.0, 0.33, 0.08, 0.98, 0.65, 0.48, 0.35, 0.04, 0.03, 0.07, 0.14, 0.03, 0.13, 1.49, 0.04, 0.0, 0.73, 0.21, 0.03, 0.13, 0.0], "other_optical_frequencies_cm-1": [40, 46, 51, 64, 77, 80, 83, 91, 98, 114, 117, 132, 137, 147, 179, 201, 255, 255, 274, 283], "highest_polar_longitudinal_frequency_cm-1": 286}, "structure": {"cell": {"a": 9.752, "c": 7.622}, "sites": [["K", "1a", 0, 0, 0], ["K", "2d", "1/3", "2/3", 0.172], ["Bi", "1b", 0, 0, 0.5], ["As", "6g", 0.156, 0.4549, 0.6313], ["Se", "6g", 0.0635, 0.7861, 0.2808], ["Se", "6g", 0.0946, 0.629, 0.8062]], "relaxed_in": "r²SCAN+rVV10", "starting_structure": "a calculated one from the Materials Project"}, "ground_state": {"method": "r²SCAN+rVV10", "program": "dft", "energy_above_hull_meV_per_atom": 0, "magnetic_order": "none"}, "notes_on_the_results": {"notes": ["Of the 6.04 that the ions add to the mean permittivity, 1.49 comes from the vibration at 134 cm⁻¹ (kinetic energy 50% Se and 33% K), 0.98 from that at 64 cm⁻¹ (49% Bi and 39% Se) and 0.73 from that at 200 cm⁻¹ (51% As and 48% Se). The lowest vibration that adds 0.1 or more is at 42 cm⁻¹ (56% Se, 21% K and 15% As), and adds 0.10. The polar vibrations' mean frequency, weighted by what each adds and taken over inverse squares, is 86 cm⁻¹.", "The lowest optical vibration's kinetic energy is 48% Se, 37% As and 15% K, and the highest one's 58% As and 41% Se.", "The structure's symmetry forbids piezoelectricity.", "The remaining notes are on the crystal's structure and ground state.", "The ground state's band edges weren't searched for again with spin–orbit coupling, so its gap with that may be too wide."]}, "run_times": {"this_property": ["r²SCAN+rVV10 finite-difference Γ-point phonons with their ground state (22 atoms, 36 k-points): 9.9 min on 16 vCPUs (Intel Xeon).", "r²SCAN DFPT permittivity and Born charges with their ground state (22 atoms, 36 k-points, further k-points of its own for the field's response): 4.2 min on 4 vCPUs (Intel Xeon 6975P-C).", "Together these used 2.9 vCPU-hours."]}}